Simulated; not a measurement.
{"formula": "Nb4InC2S", "space_group": "P-6m2", "property": "optical response and colour of a metal", "method": {"name": "r²SCAN", "program": "dft", "known_error": "In our tests on 21 metals, its reflectance near 633 nm missed the measured one by 4 percentage points in the median, but by 19 to 28 in copper, TiN and AuAl₂, and in an earlier test by 38 in VN."}, "notes": ["The spectrum is that of independent particles, without local fields or spin–orbit coupling. The free electrons' damping isn't calculated, but taken as 0.1 eV. The transitions between bands are smeared by 0.1 eV, and their lifetimes, which would smooth peaks and dips, are left out.", "A reflectance is a flat surface's at normal incidence, and the colour is that of its mirror reflection in daylight. They and ε are means over polarisations. The film is free-standing and has that mean ε, and the sunlight is AM1.5G. The sphere is far smaller than the wavelength, and a value for a range is a mean over photon energy.", "The lowest plasmon is taken as the first energy at which ε₁ rises through zero with an ε₂ under 2, or under 5 if that zero is sharp. The strongest peak of energy loss can lie far higher. Over 8 eV ε₁ often grazes zero, so the plasmon can be many eV wide, and another zero could have counted. Its energy hasn't been tested against measurement."], "structure": {"cell": {"a": 3.248, "c": 12.966}, "sites": [["Nb", "2g", 0, 0, 0.3624], ["Nb", "2h", "1/3", "2/3", 0.1855], ["In", "1a", 0, 0, 0], ["C", "2i", "2/3", "1/3", 0.2709], ["S", "1d", "1/3", "2/3", 0.5]], "relaxed_in": "r²SCAN", "starting_structure": "a calculated one from the Open Quantum Materials Database"}, "values": {"unscreened_plasma_energy_of_free_electrons_eV": 4.39, "least_unscreened_plasma_energy_over_polarisations_eV": 2.12, "polarisation_of_plasmon_and_onset": "across c", "lowest_plasmon_eV": 20.99, "interband_onset_eV": null, "reflectance_percent": {"450 nm": 49, "550 nm": 46, "633 nm": 52, "650 nm": 53}, "permittivity_at_633_nm": {"ε1": -1.5, "ε2": 17}, "interband_ε2": {"0.5 eV": 65, "0.75 eV": 67, "1 eV": 42, "1.25 eV": 30, "1.5 eV": 23, "2 eV": 16, "3 eV": 15, "5 eV": 12}, "plasmonic_quality_−ε1/ε2_at_633_nm": 0.09, "colour_CIELAB": {"L*": 74, "a*": 4, "b*": -1, "C*": 4}, "sunlight_absorbed_by_an_opaque_piece_percent": 41, "daylight_through_a_10_nm_film_percent": 29, "width_of_hyperbolic_range_eV": 0.0, "absorption_of_a_small_sphere_in_water_um2_per_um3": {"400 to 700 nm": 15, "700 to 1350 nm": 5.5}, "mean_interband_ε2_from_800_to_2500_nm": 45}, "ground_state": {"method": "r²SCAN", "program": "dft", "energy_above_hull_meV_per_atom": 3, "magnetic_order": "none"}, "notes_on_the_results": {"notes": ["The free electrons' plasma energy is 4.39 eV (5.2 across c and 2.1 along c). The plasmon is given for light polarised across c, where the crystal conducts best. That polarisation's ε₁ first rises through zero at 1.98 eV, but with an ε₂ of 15 that is too damped to count as a plasmon. The lowest zero that is sharp, or has little loss, is the plasmon at 20.99 eV.", "Up to 8 eV, the mean ε₂ of the transitions between bands has a local peak of 74 at 0.6 eV. For light polarised across c, the ε₂ of the transitions between bands is already over 1 at 0.3 eV, the lowest energy that is looked at, so no onset is given. A clear window, in which it stays under 1 just above the plasmon, is looked for only where the plasmon lies under 5 eV.", "At 633 nm, depending on the polarisation, it reflects 49% across c and 58% along c, a contrast of 8 points by the unrounded values.", "The absorption of a small sphere of it in water has no strong, clear peak between 0.5 and 5 eV, but rises to 40 μm² per μm³ by 5 eV. The sphere's plasmon needs ε₁ near −3.5 and a small ε₂.", "From 0.3 eV, the lowest energy that is looked at, to 0.77 eV, ε₁ is negative for one polarisation and positive for another, and that is the widest of several such stretches. But to count as hyperbolic it has to be larger in size than ε₂ in both, and no such range is 0.05 eV wide. Within that stretch it comes nearest at 0.48 eV, where ε is −60 + 75i across c and 65 + 88i along c."]}, "run_times": {"this_property": ["r²SCAN single point with independent-particle optics (8 atoms, 676 k-points, 98 bands, k·p interpolation between the k-points): 70 s on 4 vCPUs (AMD EPYC)."]}}